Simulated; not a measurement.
{"pair": "Sb–Hf", "atomic_numbers": [51, 72], "series": ["Short-range repulsion between Sb and another atom", "Short-range repulsion between Hf and another atom"], "about": "The energy of two neutral atoms as they're pushed together, over that of the separate atoms in the same method. It sets how an ion scatters and slows in plasma etching, sputtering and implantation. Each value is that of the lowest electronic state found with the nuclei at rest. A real collision can be too fast to stay in that state, and can eject electrons, and in a solid the neighbours change the last few eV.", "method": "All-electron calculations in PySCF, spin-unrestricted, with scalar relativity (spin-free X2C), Gaussian nuclei, density fitting and no spin–orbit coupling. The basis is Dyall's uncontracted all-electron triple-zeta one, to which we added even-tempered diffuse functions, and d and f functions in its gaps. It has no counterpoise correction. Of the functionals, r²SCAN is the main one, and only ωB97M-V has a term for dispersion.", "search": "At each distance r²SCAN searched the spins and the numbers of filled σ, π, δ and φ orbitals, in the like double-zeta basis, with real orbitals and the symmetry C2v. It moved one electron at a time, tried the neighbouring distances' configurations and orbitals, and tried opposite spins on the two atoms. The other methods ranked up to twelve of its configurations within 2 eV of its lowest, in that basis. Its own lowest few and each of theirs were then run in the triple-zeta basis, where each method gives its lowest. They all start from r²SCAN's orbitals, so they can miss a state that it puts higher or lacks, as where Hartree–Fock would part the two spins further, or slide into another of the same symmetry. No solution's stability was tested, so one may be a saddle point, and too high. For each free atom, up to eight within 2 eV were run in every method. A d-block atom was also run from every high-spin filling of its s and d orbitals, and of their hybrids. Under about 100 eV, Hartree–Fock then made a like search of its own for the pair, and gives the lower of its two results. MP2 and CCSD(T) weren't run on that search's states.", "correlated_methods": "CCSD(T) is unrestricted MP2 in the triple-zeta basis, plus the difference between CCSD(T) and MP2 in the double-zeta one, without its highest empty orbitals. For the pair it's the lowest over the configurations that are lowest in r²SCAN, ωB97M-V or MP2. A run with an amplitude over 0.6 has broken down, and isn't counted, for the pair or for an atom. CCSD(T) also needs the same Hartree–Fock determinant in both bases. So under 100 eV it isn't given where a jump in the difference between their MP2 correlation energies suggests otherwise, as at about 0.2% of points. MP2 and CCSD(T) correlate the outer 39 of the 123 electrons, and are given only at distances where a gap still lies between those and the rest. In MP2 tests of four heavy pairs that freeze shallow shells, that raised the repulsion by up to 4% at 20 to 110 eV, and by up to 16% at a few eV.", "formulas": "ZBL, Kr–C and Molière aren't calculations of this pair. They're the general screened Coulomb formulas that simulators of sputtering and implantation use, with the last two on Firsov's screening length, as in SDTrimSP's manual (Mutzke et al., report IPP 2019-02).", "numerical_checks": "A sample of 89 pairs was searched again, about twice as widely. Atoms with open d shells are the hardest to search, and there is one such atom in 39 of those pairs, and two in 14. Of the sample's 1845 distances, the second search was over 0.05 eV lower at 5 (at worst by 0.08 eV, for Mg–La at 2.2 Å, or 4% of its energy of 2.11 eV), and the first at 4 (at worst by 0.12 eV, for Br–Zr at 2 Å, or 7.1% of its energy of -1.67 eV). At 24 test geometries of 12 pairs, a much finer grid, exact integrals on the same density, and dropping fewer nearly dependent functions each moved r²SCAN's repulsion by at most 0.004 eV, and at most 0.7%.", "lab_check": "This sort of pair hasn't been checked against measurements, which we have only for pairs of noble gases. Pairs of noble gases missed our check against 26 curves of 14 pairs, which were fitted to the scattering of fast beams between 1954 and 1974, and mostly come from one review (Leonas, Sov. Phys. Usp. 15, 266 (1973)). At the middles of those curves, from 0.4 to 78 eV, r²SCAN's closest approach is off by a mean 5.4% (the mark was 5%, the signed mean is +3.7% and the worst 13%), CCSD(T)'s by 5.4% and the ZBL formula's by 9.7%. In its changes between pairs, of a mean 0.61 Å, r²SCAN is off by 21% (the mark was a third), with the right sign in 219 of the 222 over 0.1 Å.", "doubts": ["All the methods lack spin–orbit coupling, which is strong in Hf. In rough tests of six pairs with W, Pt, Pb or Bi (smeared r²SCAN without spin, in the double-zeta basis), it raised the repulsion by 8 to 48% at 2 to 5 eV, and moved it by up to 5% near 35 eV, and by at most 0.6% over 200 eV. So the last few eV are probably too low, and the free atom's spin needn't be the real one's."], "free_atoms_in_r²SCAN": {"Sb": {"spin": 3, "highest_filled_level_eV": -5.83}, "Hf": {"spin": 2, "highest_filled_level_eV": -3.78}}, "energies_eV": [{"distance_Å": 0.4, "r²SCAN": 8100.9, "LDA": 8080.8, "PBE0": 8095.8, "ωB97M-V": 8101.0, "Hartree–Fock": 8107.5, "ZBL": 8922.4, "Kr–C": 7821.0, "Molière": 9452.3}, {"distance_Å": 0.45, "r²SCAN": 5572.2, "LDA": 5556.7, "PBE0": 5568.5, "ωB97M-V": 5572.7, "Hartree–Fock": 5576.0, "ZBL": 6288.8, "Kr–C": 5445.4, "Molière": 6838.7}, {"distance_Å": 0.5, "r²SCAN": 3949.7, "LDA": 3937.1, "PBE0": 3947.4, "ωB97M-V": 3950.9, "Hartree–Fock": 3954.7, "ZBL": 4534.4, "Kr–C": 3877.5, "Molière": 5022.5}, {"distance_Å": 0.6, "r²SCAN": 2141.6, "LDA": 2132.3, "PBE0": 2140.6, "ωB97M-V": 2143.4, "Hartree–Fock": 2148.2, "ZBL": 2485.1, "Kr–C": 2073.3, "Molière": 2797.3}, {"distance_Å": 0.7, "r²SCAN": 1224.4, "LDA": 1217.0, "PBE0": 1224.1, "ωB97M-V": 1226.4, "Hartree–Fock": 1232.4, "ZBL": 1435.9, "Kr–C": 1169.0, "Molière": 1605.5}, {"distance_Å": 0.8, "r²SCAN": 720.4, "LDA": 714.6, "PBE0": 720.6, "ωB97M-V": 722.4, "Hartree–Fock": 728.3, "ZBL": 863.1, "Kr–C": 684.5, "Molière": 941.2}, {"distance_Å": 0.9, "r²SCAN": 440.7, "LDA": 436.0, "PBE0": 441.1, "ωB97M-V": 442.5, "Hartree–Fock": 447.9, "ZBL": 535.5, "Kr–C": 411.7, "Molière": 560.7}, {"distance_Å": 1.0, "r²SCAN": 280.7, "LDA": 276.6, "PBE0": 281.0, "ωB97M-V": 282.1, "Hartree–Fock": 287.2, "ZBL": 341.2, "Kr–C": 252.6, "Molière": 338.1}, {"distance_Å": 1.1, "r²SCAN": 183.3, "LDA": 179.7, "PBE0": 183.6, "ωB97M-V": 184.7, "Hartree–Fock": 189.0, "MP2": 182.7, "CCSD(T)": 184.7, "ZBL": 222.6, "Kr–C": 157.2, "Molière": 206.0}, {"distance_Å": 1.2, "r²SCAN": 120.8, "LDA": 117.6, "PBE0": 121.1, "ωB97M-V": 122.1, "Hartree–Fock": 126.2, "MP2": 120.3, "CCSD(T)": 122.1, "ZBL": 148.3, "Kr–C": 99.0, "Molière": 126.6}, {"distance_Å": 1.3, "r²SCAN": 79.97, "LDA": 77.17, "PBE0": 80.29, "ωB97M-V": 81.15, "Hartree–Fock": 85.05, "MP2": 79.52, "CCSD(T)": 81.15, "ZBL": 100.7, "Kr–C": 62.88, "Molière": 78.29}, {"distance_Å": 1.4, "r²SCAN": 53.21, "LDA": 50.64, "PBE0": 53.53, "ωB97M-V": 54.12, "Hartree–Fock": 57.89, "MP2": 52.71, "CCSD(T)": 54.03, "ZBL": 69.58, "Kr–C": 40.22, "Molière": 48.72}, {"distance_Å": 1.5, "r²SCAN": 35.29, "LDA": 32.87, "PBE0": 35.59, "ωB97M-V": 35.97, "Hartree–Fock": 39.94, "MP2": 34.76, "CCSD(T)": 35.86, "ZBL": 48.83, "Kr–C": 25.88, "Molière": 30.47}, {"distance_Å": 1.6, "r²SCAN": 23.17, "LDA": 21.06, "PBE0": 23.49, "ωB97M-V": 23.88, "Hartree–Fock": 27.55, "MP2": 22.78, "CCSD(T)": 23.78, "ZBL": 34.76, "Kr–C": 16.73, "Molière": 19.14}, {"distance_Å": 1.8, "r²SCAN": 8.9, "LDA": 6.831, "PBE0": 8.956, "ωB97M-V": 9.232, "Hartree–Fock": 12.69, "MP2": 8.383, "CCSD(T)": 9.154, "ZBL": 18.25, "Kr–C": 7.077, "Molière": 7.643}, {"distance_Å": 2.0, "r²SCAN": 1.767, "LDA": -0.056, "PBE0": 1.762, "ωB97M-V": 2.085, "Hartree–Fock": 5.139, "MP2": 1.466, "CCSD(T)": 1.94, "ZBL": 9.957, "Kr–C": 3.033, "Molière": 3.089}, {"distance_Å": 2.2, "r²SCAN": -1.447, "LDA": -3.076, "PBE0": -1.451, "ωB97M-V": -1.074, "Hartree–Fock": 1.686, "MP2": -1.543, "CCSD(T)": -1.315, "ZBL": 5.592, "Kr–C": 1.313, "Molière": 1.261}, {"distance_Å": 2.4, "r²SCAN": -2.551, "LDA": -4.067, "PBE0": -2.543, "ωB97M-V": -2.114, "Hartree–Fock": 0.387, "MP2": -2.186, "CCSD(T)": -2.445, "ZBL": 3.208, "Kr–C": 0.573, "Molière": 0.519}], "closest_approach": {"about": "The turning point of a head-on collision with that energy in the centre-of-mass frame, by interpolating each method's energies.", "values": [{"energy_eV": 1, "distance_Å": {"r²SCAN": 2.035, "LDA": 1.956, "PBE0": 2.034, "ωB97M-V": 2.05, "Hartree–Fock": 2.278, "MP2": 2.021, "CCSD(T)": 2.042, "ZBL": 2.837, "Kr–C": 2.265, "Molière": 2.252}, "formulas'_errors_in_%_of_r²SCAN's_distance": {"ZBL": 39.5, "Kr–C": 11.3, "Molière": 10.7}, "of_the_methods_but_Hartree–Fock": {"spread_in_%_of_r²SCAN's_distance": 4.6, "against_ZBL": "all stop the atoms closer together"}}, {"energy_eV": 3, "distance_Å": {"r²SCAN": 1.952, "LDA": 1.892, "PBE0": 1.952, "ωB97M-V": 1.963, "Hartree–Fock": 2.102, "MP2": 1.939, "CCSD(T)": 1.959, "ZBL": 2.425, "Kr–C": 2.003, "Molière": 2.007}, "formulas'_errors_in_%_of_r²SCAN's_distance": {"ZBL": 24.2, "Kr–C": 2.6, "Molière": 2.8}, "of_the_methods_but_Hartree–Fock": {"spread_in_%_of_r²SCAN's_distance": 3.7, "against_ZBL": "all stop the atoms closer together"}}, {"energy_eV": 10, "distance_Å": {"r²SCAN": 1.779, "LDA": 1.741, "PBE0": 1.78, "ωB97M-V": 1.785, "Hartree–Fock": 1.856, "MP2": 1.769, "CCSD(T)": 1.784, "ZBL": 1.999, "Kr–C": 1.719, "Molière": 1.741}, "formulas'_errors_in_%_of_r²SCAN's_distance": {"ZBL": 12.4, "Kr–C": -3.3, "Molière": -2.1}, "of_the_methods_but_Hartree–Fock": {"spread_in_%_of_r²SCAN's_distance": 2.5, "against_ZBL": "all stop the atoms closer together"}}, {"energy_eV": 30, "distance_Å": {"r²SCAN": 1.539, "LDA": 1.521, "PBE0": 1.542, "ωB97M-V": 1.545, "Hartree–Fock": 1.577, "MP2": 1.535, "CCSD(T)": 1.544, "ZBL": 1.644, "Kr–C": 1.466, "Molière": 1.503}, "formulas'_errors_in_%_of_r²SCAN's_distance": {"ZBL": 6.8, "Kr–C": -4.7, "Molière": -2.3}, "of_the_methods_but_Hartree–Fock": {"spread_in_%_of_r²SCAN's_distance": 1.6, "against_ZBL": "all stop the atoms closer together"}}, {"energy_eV": 100, "distance_Å": {"r²SCAN": 1.246, "LDA": 1.238, "PBE0": 1.246, "ωB97M-V": 1.249, "Hartree–Fock": 1.259, "MP2": 1.245, "CCSD(T)": 1.249, "ZBL": 1.302, "Kr–C": 1.198, "Molière": 1.249}, "formulas'_errors_in_%_of_r²SCAN's_distance": {"ZBL": 4.5, "Kr–C": -3.8, "Molière": 0.3}, "of_the_methods_but_Hartree–Fock": {"spread_in_%_of_r²SCAN's_distance": 0.8, "against_ZBL": "all stop the atoms closer together"}}, {"energy_eV": 300, "distance_Å": {"r²SCAN": 0.985, "LDA": 0.982, "PBE0": 0.985, "ωB97M-V": 0.986, "Hartree–Fock": 0.99, "ZBL": 1.03, "Kr–C": 0.964, "Molière": 1.024}, "formulas'_errors_in_%_of_r²SCAN's_distance": {"ZBL": 4.5, "Kr–C": -2.1, "Molière": 4.0}, "of_the_methods_but_Hartree–Fock": {"spread_in_%_of_r²SCAN's_distance": 0.4, "against_ZBL": "all stop the atoms closer together"}}, {"energy_eV": 1000, "distance_Å": {"r²SCAN": 0.737, "LDA": 0.736, "PBE0": 0.737, "ωB97M-V": 0.738, "Hartree–Fock": 0.739, "ZBL": 0.77, "Kr–C": 0.729, "Molière": 0.788}, "formulas'_errors_in_%_of_r²SCAN's_distance": {"ZBL": 4.5, "Kr–C": -1.2, "Molière": 6.9}, "of_the_methods_but_Hartree–Fock": {"spread_in_%_of_r²SCAN's_distance": 0.2, "against_ZBL": "all stop the atoms closer together"}}, {"energy_eV": 3000, "distance_Å": {"r²SCAN": 0.543, "LDA": 0.543, "PBE0": 0.543, "ωB97M-V": 0.543, "Hartree–Fock": 0.544, "ZBL": 0.568, "Kr–C": 0.54, "Molière": 0.588}, "formulas'_errors_in_%_of_r²SCAN's_distance": {"ZBL": 4.5, "Kr–C": -0.7, "Molière": 8.2}, "of_the_methods_but_Hartree–Fock": {"spread_in_%_of_r²SCAN's_distance": 0.1, "against_ZBL": "all stop the atoms closer together"}}]}, "momentum_transfer_cross_section": {"about": "The classical scattering integral of 1 − cos θ over the impact area, at that energy in the centre-of-mass frame, by our own quadrature. A calculated curve counts only where it's positive, so the pair's attraction is left out. The nuclear stopping is the energy that the moving atom loses to one at rest, integrated over the impact area, and so is that area times half its loss in a head-on collision. It's for the elements' mean masses, and leaves out electronic stopping.", "values": [{"energy_eV": 100, "area_Å²": {"r²SCAN": 5.62, "LDA": 5.54, "PBE0": 5.63, "ωB97M-V": 5.65, "Hartree–Fock": 5.75, "MP2": 5.6, "CCSD(T)": 5.65, "ZBL": 6.11, "Kr–C": 5.08, "Molière": 5.46}, "formulas'_errors_in_%_of_r²SCAN's_area": {"ZBL": 8.7, "Kr–C": -9.5, "Molière": -2.8}, "nuclear_stopping": {"Sb on Hf": {"energy_in_the_laboratory_eV": 168, "eV_Å²": {"r²SCAN": 456.0, "ZBL": 495.0}}, "Hf on Sb": {"energy_in_the_laboratory_eV": 247, "eV_Å²": {"r²SCAN": 668.0, "ZBL": 726.0}}}}, {"energy_eV": 300, "area_Å²": {"r²SCAN": 3.6, "LDA": 3.57, "PBE0": 3.6, "ωB97M-V": 3.61, "Hartree–Fock": 3.64, "ZBL": 3.88, "Kr–C": 3.38, "Molière": 3.76}, "formulas'_errors_in_%_of_r²SCAN's_area": {"ZBL": 7.9, "Kr–C": -6.1, "Molière": 4.4}, "nuclear_stopping": {"Sb on Hf": {"energy_in_the_laboratory_eV": 505, "eV_Å²": {"r²SCAN": 876.0, "ZBL": 945.0}}, "Hf on Sb": {"energy_in_the_laboratory_eV": 740, "eV_Å²": {"r²SCAN": 1280.0, "ZBL": 1390.0}}}}, {"energy_eV": 1000, "area_Å²": {"r²SCAN": 2.05, "LDA": 2.04, "PBE0": 2.05, "ωB97M-V": 2.05, "Hartree–Fock": 2.06, "ZBL": 2.24, "Kr–C": 1.99, "Molière": 2.31}, "formulas'_errors_in_%_of_r²SCAN's_area": {"ZBL": 9.1, "Kr–C": -2.7, "Molière": 12.6}, "nuclear_stopping": {"Sb on Hf": {"energy_in_the_laboratory_eV": 1682, "eV_Å²": {"r²SCAN": 1660.0, "ZBL": 1810.0}}, "Hf on Sb": {"energy_in_the_laboratory_eV": 2466, "eV_Å²": {"r²SCAN": 2440.0, "ZBL": 2660.0}}}}, {"energy_eV": 3000, "area_Å²": {"r²SCAN": 1.15, "LDA": 1.15, "PBE0": 1.15, "ωB97M-V": 1.16, "Hartree–Fock": 1.16, "ZBL": 1.26, "Kr–C": 1.13, "Molière": 1.34}, "formulas'_errors_in_%_of_r²SCAN's_area": {"ZBL": 8.9, "Kr–C": -1.8, "Molière": 16.4}, "nuclear_stopping": {"Sb on Hf": {"energy_in_the_laboratory_eV": 5047, "eV_Å²": {"r²SCAN": 2810.0, "ZBL": 3060.0}}, "Hf on Sb": {"energy_in_the_laboratory_eV": 7398, "eV_Å²": {"r²SCAN": 4120.0, "ZBL": 4490.0}}}}]}, "electronic_states": {"about": "In r²SCAN. The screening is the energy as a share of the bare nuclei's repulsion. The spin is the excess of electrons with one spin over those with the other, or 2S. Where S² is well over S(S + 1), the determinant mixes several spin states, and its spin needn't be the true ground state's. Other methods' spins are given where their lowest configuration's differs. A dipole is positive if the second atom's end is. The next configuration's energy is over the lowest's, and is given only where one that was run lies within 1 eV. It has to differ in its numbers of σ, π, δ or φ electrons, or of doubly filled orbitals.", "values": [{"distance_Å": 0.4, "screening": 0.0613, "electrons": "42 σ, 52 π, 24 δ, 5 φ", "spin": 1, "S²": 0.75, "highest_filled_level_eV": -4.42, "dipole_D": 2.41, "spin_in_other_methods": {"Hartree–Fock": 3}, "next_configuration_eV": 0.23, "starts_tried": 14}, {"distance_Å": 0.45, "screening": 0.0474, "electrons": "43 σ, 52 π, 24 δ, 4 φ", "spin": 1, "S²": 0.75, "highest_filled_level_eV": -4.74, "dipole_D": 2.68, "starts_tried": 13}, {"distance_Å": 0.5, "screening": 0.0373, "electrons": "43 σ, 52 π, 24 δ, 4 φ", "spin": 1, "S²": 0.76, "highest_filled_level_eV": -4.67, "dipole_D": 5.13, "starts_tried": 15}, {"distance_Å": 0.6, "screening": 0.0243, "electrons": "44 σ, 51 π, 24 δ, 4 φ", "spin": 1, "S²": 0.76, "highest_filled_level_eV": -4.78, "dipole_D": 5.7, "next_configuration_eV": 0.3, "starts_tried": 18}, {"distance_Å": 0.7, "screening": 0.0162, "electrons": "44 σ, 51 π, 24 δ, 4 φ", "spin": 1, "S²": 0.76, "highest_filled_level_eV": -4.67, "dipole_D": 4.74, "next_configuration_eV": 0.93, "starts_tried": 14}, {"distance_Å": 0.8, "screening": 0.0109, "electrons": "44 σ, 51 π, 24 δ, 4 φ", "spin": 1, "S²": 0.76, "highest_filled_level_eV": -4.62, "dipole_D": 4.0, "next_configuration_eV": 0.01, "starts_tried": 19}, {"distance_Å": 0.9, "screening": 0.0075, "electrons": "44 σ, 52 π, 23 δ, 4 φ", "spin": 1, "S²": 0.75, "highest_filled_level_eV": -5.06, "dipole_D": 5.29, "next_configuration_eV": 0.85, "starts_tried": 17}, {"distance_Å": 1.0, "screening": 0.00531, "electrons": "44 σ, 52 π, 23 δ, 4 φ", "spin": 1, "S²": 0.75, "highest_filled_level_eV": -4.3, "dipole_D": 5.13, "next_configuration_eV": 0.47, "starts_tried": 14}, {"distance_Å": 1.1, "screening": 0.00381, "electrons": "45 σ, 52 π, 22 δ, 4 φ", "spin": 3, "S²": 3.76, "highest_filled_level_eV": -4.9, "dipole_D": 2.26, "next_configuration_eV": 0.5, "starts_tried": 18}, {"distance_Å": 1.2, "screening": 0.00274, "electrons": "45 σ, 52 π, 22 δ, 4 φ", "spin": 3, "S²": 3.76, "highest_filled_level_eV": -4.94, "dipole_D": 2.42, "starts_tried": 47}, {"distance_Å": 1.3, "screening": 0.00197, "electrons": "45 σ, 52 π, 22 δ, 4 φ", "spin": 3, "S²": 3.77, "highest_filled_level_eV": -4.46, "dipole_D": 2.39, "next_configuration_eV": 0.88, "starts_tried": 50}, {"distance_Å": 1.4, "screening": 0.00141, "electrons": "45 σ, 52 π, 22 δ, 4 φ", "spin": 3, "S²": 3.77, "highest_filled_level_eV": -3.86, "dipole_D": 2.18, "spin_in_other_methods": {"LDA": 1, "ωB97M-V": 1, "MP2": 1, "CCSD(T)": 1}, "next_configuration_eV": 0.04, "starts_tried": 55}, {"distance_Å": 1.5, "screening": 0.001, "electrons": "46 σ, 52 π, 21 δ, 4 φ", "spin": 1, "S²": 1.04, "highest_filled_level_eV": -4.42, "dipole_D": 0.58, "spin_in_other_methods": {"Hartree–Fock": 3}, "next_configuration_eV": 0.34, "starts_tried": 48}, {"distance_Å": 1.6, "screening": 0.000701, "electrons": "46 σ, 52 π, 21 δ, 4 φ", "spin": 1, "S²": 1.08, "highest_filled_level_eV": -4.34, "dipole_D": 0.5, "next_configuration_eV": 0.61, "starts_tried": 45}, {"distance_Å": 1.8, "screening": 0.000303, "electrons": "47 σ, 52 π, 20 δ, 4 φ", "spin": 1, "S²": 1.01, "highest_filled_level_eV": -4.38, "dipole_D": 1.91, "next_configuration_eV": 0.23, "starts_tried": 46}, {"distance_Å": 2.0, "screening": 6.68e-05, "electrons": "47 σ, 52 π, 20 δ, 4 φ", "spin": 1, "S²": 0.76, "highest_filled_level_eV": -4.56, "dipole_D": 3.15, "next_configuration_eV": 0.55, "starts_tried": 38}, {"distance_Å": 2.2, "screening": -6.02e-05, "electrons": "47 σ, 52 π, 20 δ, 4 φ", "spin": 1, "S²": 0.77, "highest_filled_level_eV": -4.66, "dipole_D": 3.94, "next_configuration_eV": 0.62, "starts_tried": 37}, {"distance_Å": 2.4, "screening": -0.000116, "electrons": "47 σ, 52 π, 20 δ, 4 φ", "spin": 1, "S²": 0.78, "highest_filled_level_eV": -4.75, "dipole_D": 4.35, "next_configuration_eV": 0.55, "starts_tried": 39}]}, "convergence_with_the_basis": [{"distance_Å": 0.5, "r²SCAN_eV": {"double_zeta": 3989.0, "triple_zeta": 3949.7, "quadruple_zeta": 3936.3}, "triple_over_quadruple_in_%": 0.3}, {"distance_Å": 1.0, "r²SCAN_eV": {"double_zeta": 287.2, "triple_zeta": 280.7, "quadruple_zeta": 278.8}, "triple_over_quadruple_in_%": 0.7}, {"distance_Å": 1.5, "r²SCAN_eV": {"double_zeta": 35.64, "triple_zeta": 35.29, "quadruple_zeta": 34.88}, "triple_over_quadruple_in_%": 1.2}, {"distance_Å": 2.0, "r²SCAN_eV": {"double_zeta": 1.772, "triple_zeta": 1.767, "quadruple_zeta": 1.729}, "triple_over_quadruple_in_%": 2.2}], "against_VASP": {"about": "How close VASP's PAW files can come. These are other runs than those above: r²SCAN without spin and with Fermi smearing of 0.3 eV, for the pair and its atoms, so that both codes treat spin and occupations alike. The values are free energies. VASP had its PBE-made files, a cubic box of 11 Å and the stated cutoff. Its error is against PySCF with all electrons, and includes those of its frozen cores, its overlapping spheres, its cutoff and its box, and that of PySCF's basis. The box's reached 3.5% in tests with Cs, at 3 eV. VASP's error is given as a percentage only where the all-electron repulsion is over 3 eV. A null is a run that didn't converge or finish, as VASP's may not where its spheres overlap far.", "values": [{"distance_Å": 1.1, "all_electrons_eV": 182.5, "VASP_eV": {"Sb and Hf at 400 eV": 48.86, "Sb and Hf_pv at 400 eV": 78.86, "Sb_sv_GW and Hf_sv_GW at 900 eV": 196.3}, "error_in_%": {"Sb and Hf at 400 eV": -73.2, "Sb and Hf_pv at 400 eV": -56.8, "Sb_sv_GW and Hf_sv_GW at 900 eV": 7.5}}, {"distance_Å": 1.2, "all_electrons_eV": 120.4, "VASP_eV": {"Sb and Hf at 400 eV": 39.58, "Sb and Hf_pv at 400 eV": 60.93, "Sb_sv_GW and Hf_sv_GW at 900 eV": 127.2}, "error_in_%": {"Sb and Hf at 400 eV": -67.1, "Sb and Hf_pv at 400 eV": -49.4, "Sb_sv_GW and Hf_sv_GW at 900 eV": 5.6}}, {"distance_Å": 1.3, "all_electrons_eV": 79.55, "VASP_eV": {"Sb and Hf at 400 eV": 31.87, "Sb and Hf_pv at 400 eV": 47.42, "Sb_sv_GW and Hf_sv_GW at 900 eV": 82.87}, "error_in_%": {"Sb and Hf at 400 eV": -59.9, "Sb and Hf_pv at 400 eV": -40.4, "Sb_sv_GW and Hf_sv_GW at 900 eV": 4.2}}, {"distance_Å": 1.4, "all_electrons_eV": 52.4, "VASP_eV": {"Sb and Hf at 400 eV": 25.42, "Sb and Hf_pv at 400 eV": 36.41, "Sb_sv_GW and Hf_sv_GW at 900 eV": 54.08}, "error_in_%": {"Sb and Hf at 400 eV": -51.5, "Sb and Hf_pv at 400 eV": -30.5, "Sb_sv_GW and Hf_sv_GW at 900 eV": 3.2}}, {"distance_Å": 1.5, "all_electrons_eV": 34.37, "VASP_eV": {"Sb and Hf at 400 eV": 19.8, "Sb and Hf_pv at 400 eV": 27.13, "Sb_sv_GW and Hf_sv_GW at 900 eV": 35.24}, "error_in_%": {"Sb and Hf at 400 eV": -42.4, "Sb and Hf_pv at 400 eV": -21.1, "Sb_sv_GW and Hf_sv_GW at 900 eV": 2.5}}, {"distance_Å": 1.6, "all_electrons_eV": 22.26, "VASP_eV": {"Sb and Hf at 400 eV": 14.68, "Sb and Hf_pv at 400 eV": 19.25, "Sb_sv_GW and Hf_sv_GW at 900 eV": 22.7}, "error_in_%": {"Sb and Hf at 400 eV": -34.1, "Sb and Hf_pv at 400 eV": -13.5, "Sb_sv_GW and Hf_sv_GW at 900 eV": 2.0}}, {"distance_Å": 1.8, "all_electrons_eV": 7.849, "VASP_eV": {"Sb and Hf at 400 eV": 5.721, "Sb and Hf_pv at 400 eV": 7.352, "Sb_sv_GW and Hf_sv_GW at 900 eV": 7.881}, "error_in_%": {"Sb and Hf at 400 eV": -27.1, "Sb and Hf_pv at 400 eV": -6.3, "Sb_sv_GW and Hf_sv_GW at 900 eV": 0.4}}, {"distance_Å": 2.0, "all_electrons_eV": 0.704, "VASP_eV": {"Sb and Hf at 400 eV": -0.015, "Sb and Hf_pv at 400 eV": 0.549, "Sb_sv_GW and Hf_sv_GW at 900 eV": 0.635}}, {"distance_Å": 2.2, "all_electrons_eV": -2.523, "VASP_eV": {"Sb and Hf at 400 eV": -2.764, "Sb and Hf_pv at 400 eV": -2.587, "Sb_sv_GW and Hf_sv_GW at 900 eV": -2.575}}, {"distance_Å": 2.4, "all_electrons_eV": -3.686, "VASP_eV": {"Sb and Hf at 400 eV": -3.737, "Sb and Hf_pv at 400 eV": -3.698, "Sb_sv_GW and Hf_sv_GW at 900 eV": -3.705}}]}, "run_times": ["a free atom's levels in PySCF, in r²SCAN and then Hartree–Fock, to choose its frozen core, 2 runs (1 atoms): 17 to 20 s each on 16 vCPUs (AMD EPYC).", "all-electron runs of a free atom in PySCF: a search of its configurations in r²SCAN, and then LDA, PBE0, ωB97M-V, Hartree–Fock, MP2 and CCSD(T), 2 runs (1 atoms): 137 to 657 s each on 16 vCPUs (AMD EPYC).", "all-electron runs of the pair at each distance in PySCF: a search of its configurations in r²SCAN, and then LDA, PBE0, ωB97M-V, Hartree–Fock, MP2 and CCSD(T) (2 atoms): 16,048 s on 32 vCPUs (AMD EPYC).", "a search of the pair's configurations, in all-electron Hartree–Fock in PySCF (2 atoms): 4,546 s on 32 vCPUs (AMD EPYC).", "all-electron runs of a free atom in PySCF, from each high-spin filling of its s and d orbitals: r²SCAN, LDA, PBE0, ωB97M-V, Hartree–Fock, MP2 and CCSD(T) (1 atoms): 282 s on 16 vCPUs (AMD EPYC).", "all-electron r²SCAN single points without spin in PySCF, of the pair and its atoms (2 atoms): 407 s on 16 vCPUs (AMD EPYC)."]}